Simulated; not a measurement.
{"formula": "HfCo", "space_group": "Immm", "property": "magnetocrystalline anisotropy and orbital moments", "method": {"name": "r²SCAN with spin–orbit coupling, in the projected form, by second variation, summed by tetrahedra", "program": "dft", "known_error": "On 20 ferromagnetic metals in our tests, given their measured structures and orders, it had the measured easy direction for 16 and the anisotropy constant within a factor of two for 10, but another order can reverse its sign. r²SCAN has no unique form for spins that can tilt. On 60 random magnets with small cells, in the DFT code but with smearing, older PAW data and coarser k-meshes, the spin–orbit part in its multicollinear form, which we trust less, differed from the projected form's by a median of 21%, and had the other sign for 6. In the projected form, second variation came within 10% of self-consistent runs for 56 of the 58 of those that had both."}, "notes": ["With so heavy an element, second variation can be a third off a self-consistent result.", "The anisotropy is for 0 K, and includes the dipolar energy. We haven't tested the orbital moments against measurements.", "The remaining notes are on the crystal's structure and ground state.", "r²SCAN puts the magnetic metals Cr, Fe and Co too low in energy beside many of their compounds, so one that has been made can seem unstable, most of all where that element is among its competing phases.", "r²SCAN can give a metal moments that are too large, or that the real one lacks, and can choose the wrong order."], "values": {"anisotropy_constant_MJ_per_m3": 0.26, "anisotropy_energy_meV_per_magnetic_atom": 0.052, "easy_axis": "a", "hard_axis": "b", "direction_is_clear_of_the_k_point_error": true, "orbital_moments_μB": {"spins along a": {"Hf1": -0.017, "Hf2": -0.003, "Co1": 0.053, "Co2": 0.035}, "spins along c": {"Hf1": -0.016, "Hf2": -0.015, "Co1": 0.046, "Co2": 0.037}}}, "structure": {"cell": {"a": 3.157, "b": 4.212, "c": 14.205}, "sites": [["Hf", "2a", 0, 0, 0], ["Hf", "4j", 0.5, 0, 0.3262], ["Co", "2c", 0.5, 0.5, 0], ["Co", "4j", 0.5, 0, 0.143]], "relaxed_in": "r²SCAN", "starting_structure": "a calculated one from the Alexandria database"}, "ground_state": {"method": "r²SCAN", "program": "dft", "energy_above_hull_meV_per_atom": 109, "magnetic_order": "antiferromagnetic"}, "notes_on_the_results": {"notes": ["In the calculated order, spins are parallel out to 3.16 Å, and opposed in all of the Co2–Co2 pairs at 4.02 Å and in none at 4.06 Å. An element's sites are numbered as they come in the structure. The real crystal's pattern can be another.", "Spin–orbit coupling is added to the collinear state by second variation. In r²SCAN the spin moments within atomic spheres are Hf1 ±0.18, Hf2 ±0.10, Co1 ±1.15, Co2 ±0.76 μB.", "The easiest direction is a. Spins along c cost 0.052 meV per magnetic atom more, and along b, the hardest, 0.080. The barrier between the first two is K = 0.263 MJ/m³, to within about 0.056 from the k-points and how they are summed.", "In meV per magnetic atom, the energy along c less that along a is made of +0.043 from spin–orbit coupling in second variation with smearing, +0.007 from removing the smearing and +0.002 from the dipolar fields between the atoms (without a sample's shape). Half the change in each element's spin–orbit energy is Hf +0.107, Co −0.044. That splits what two elements cause together equally between them, and would add up to the first part if second order were exact. Here the shares add up to +0.063, which is far from it, so they are at best a rough guide to which element causes the anisotropy.", "Orbital moments are means over a site's atoms, projected on orthogonalised (Löwdin) atomic orbitals, in second variation, and positive where parallel to the atom's spin.", "The dipolar part is summed over the spin density of the run without spin–orbit coupling. It leaves out each atom's field on itself, taking an atom to be all the points that lie nearest to it. With touching spheres as the atoms, it would be +0.001 meV per magnetic atom, in place of +0.002.", "In its projected form, r²SCAN sees the spin density only along the direction that is being tested, so a tilt of the spins away from that direction has no exchange field.", "The finest k-mesh has 7,938 points. The directions' energies are summed on it by tetrahedra, which have no smearing but converge more slowly with the k-mesh. The density, the spin and orbital moments and the elements' shares have a Gaussian smearing of 0.1 eV. The PAW data and the cutoff, of 561 eV, are the defaults of the DFT code.", "The remaining notes are on the crystal's structure and ground state.", "The crystal lies 109 meV per atom above another structure of this formula, a measured one (COD 1525530) in space group Pm-3m."]}, "run_times": {"this_property": ["r²SCAN single point (12 atoms, 294 k-points, spin-polarised): 58 s on 8 vCPUs (Intel Xeon).", "NumPy and SciPy, dipolar sum over the spin density: 4 s on 8 vCPUs (Intel Xeon).", "r²SCAN single point with force-theorem magnetic anisotropy, continued from the converged state, 2 runs (12 atoms, 294 k-points, spin-polarised): 8.1 min (2,352-point k-mesh for the non-self-consistent bands) and 20 min (7,938-point k-mesh for the non-self-consistent bands) on 8 vCPUs (Intel Xeon).", "Together these used 3.9 vCPU-hours."]}}